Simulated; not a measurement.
{"series": "exchange with a surface group, as the crystal changes (reaction: Mg(C₅H₅)₂(g) + H* → MgC₅H₅* + C₅H₆(g); face: (001)-2×2; cover of the other sites: H; at a surface P atom)", "what_changes": "the crystal", "about": "These values are gathered from the members' own records, and the series may have further members that aren't given here. A pair of members is compared in the methods that have both. The methods disagree on it if two put it in opposite orders, each by more than any stated margin, and it's otherwise too close to tell if one is within that margin. Signs are counted likewise. A percentage is null where the mean size is within the margin. Agreement between methods doesn't show that they're right.", "quantities": [{"quantity": "the barrier from the lowest earlier minimum on the surface to the saddle, in eV", "methods_and_checks": ["Plane-wave PAW DFT on slabs in the DFT code, with no zero-point terms. A learned potential proposed the structures, r²SCAN+rVV10 converged them, and any other method is a single point on those. This sort of step hasn't been checked against measurements. Where 17 of our saddles' energies from the gas were set against experiments, mostly for small molecules on silicon and metals, r²SCAN+rVV10 was off by 0.38 eV on average (70% of their mean size), and too low in 16. On the same structures the error was 0.30 eV (55%) in rev-vdW-DF2, 0.28 eV (51%) in RPBE. RPBE has no dispersion term, so can put a state that dispersion binds, as it does a large adsorbed molecule, far too high. The methods' agreement is therefore also counted without it."], "members": [{"member": "GaP", "r²SCAN+rVV10": 0.73, "HSE06-D3(BJ)": 0.74, "rev-vdW-DF2": 0.64, "RPBE": 0.53, "ωB97M-V": 1.1}, {"member": "InP", "r²SCAN+rVV10": 0.73, "HSE06-D3(BJ)": 0.74, "rev-vdW-DF2": 0.65, "RPBE": 0.62, "ωB97M-V": 1.1}, {"member": "In₀.₅Ga₀.₅P", "r²SCAN+rVV10": 0.72, "HSE06-D3(BJ)": 0.73, "rev-vdW-DF2": 0.64, "RPBE": 0.61, "ωB97M-V": 1.08}], "agreement": {"margin": 0.03, "all methods but RPBE": {"on_each_member's_sign": {"agree": 3, "disagree": 0}, "on_each_pair's_order": {"agree": 0, "disagree": 0, "too_close_to_tell": 3}}, "all methods": {"on_each_member's_sign": {"agree": 3, "disagree": 0}, "on_each_pair's_order": {"agree": 0, "disagree": 0, "too_close_to_tell": 3}}, "HSE06-D3(BJ) against r²SCAN+rVV10": {"on_each_member's_sign": {"agree": 3, "disagree": 0}, "on_each_pair's_order": {"agree": 0, "disagree": 0, "too_close_to_tell": 3}, "mean_difference": 0.01, "mean_absolute_difference_as_percent_of_the_mean_size": 1.4, "mean_absolute_difference_in_changes_between_members_as_percent_of_their_mean_size": null}, "rev-vdW-DF2 against r²SCAN+rVV10": {"on_each_member's_sign": {"agree": 3, "disagree": 0}, "on_each_pair's_order": {"agree": 0, "disagree": 0, "too_close_to_tell": 3}, "mean_difference": -0.0833, "mean_absolute_difference_as_percent_of_the_mean_size": 11.5, "mean_absolute_difference_in_changes_between_members_as_percent_of_their_mean_size": null}, "ωB97M-V against r²SCAN+rVV10": {"on_each_member's_sign": {"agree": 3, "disagree": 0}, "on_each_pair's_order": {"agree": 0, "disagree": 0, "too_close_to_tell": 3}, "mean_difference": 0.367, "mean_absolute_difference_as_percent_of_the_mean_size": 50.5, "mean_absolute_difference_in_changes_between_members_as_percent_of_their_mean_size": null}, "RPBE against r²SCAN+rVV10": {"on_each_member's_sign": {"agree": 3, "disagree": 0}, "on_each_pair's_order": {"agree": 0, "disagree": 0, "too_close_to_tell": 3}, "mean_difference": -0.14, "mean_absolute_difference_as_percent_of_the_mean_size": 19.3, "mean_absolute_difference_in_changes_between_members_as_percent_of_their_mean_size": null}}}, {"quantity": "the largest rise on the whole way from the reactants to the products, any desorption included, in eV", "methods_and_checks": ["Plane-wave PAW DFT on slabs in the DFT code, with no zero-point terms. A learned potential proposed the structures, r²SCAN+rVV10 converged them, and any other method is a single point on those. This sort of step hasn't been checked against measurements. Where 17 of our saddles' energies from the gas were set against experiments, mostly for small molecules on silicon and metals, r²SCAN+rVV10 was off by 0.38 eV on average (70% of their mean size), and too low in 16. On the same structures the error was 0.30 eV (55%) in rev-vdW-DF2, 0.28 eV (51%) in RPBE. RPBE has no dispersion term, so can put a state that dispersion binds, as it does a large adsorbed molecule, far too high. The methods' agreement is therefore also counted without it."], "members": [{"member": "GaP", "r²SCAN+rVV10": 0.89, "HSE06-D3(BJ)": 0.92, "rev-vdW-DF2": 0.74, "RPBE": 1.28, "ωB97M-V": 1.1}, {"member": "InP", "r²SCAN+rVV10": 1.06, "HSE06-D3(BJ)": 1.07, "rev-vdW-DF2": 0.88, "RPBE": 1.14, "ωB97M-V": 1.18}, {"member": "In₀.₅Ga₀.₅P", "r²SCAN+rVV10": 1.02, "HSE06-D3(BJ)": 1.03, "rev-vdW-DF2": 0.85, "RPBE": 1.23, "ωB97M-V": 1.14}], "agreement": {"margin": 0.03, "all methods but RPBE": {"on_each_member's_sign": {"agree": 3, "disagree": 0}, "on_each_pair's_order": {"agree": 2, "disagree": 0, "too_close_to_tell": 1}}, "all methods": {"on_each_member's_sign": {"agree": 3, "disagree": 0}, "on_each_pair's_order": {"agree": 0, "disagree": 3}}, "HSE06-D3(BJ) against r²SCAN+rVV10": {"on_each_member's_sign": {"agree": 3, "disagree": 0}, "on_each_pair's_order": {"agree": 3, "disagree": 0}, "mean_difference": 0.0167, "mean_absolute_difference_as_percent_of_the_mean_size": 1.7, "mean_absolute_difference_in_changes_between_members_as_percent_of_their_mean_size": 11.8}, "rev-vdW-DF2 against r²SCAN+rVV10": {"on_each_member's_sign": {"agree": 3, "disagree": 0}, "on_each_pair's_order": {"agree": 2, "disagree": 0, "too_close_to_tell": 1}, "mean_difference": -0.167, "mean_absolute_difference_as_percent_of_the_mean_size": 16.8, "mean_absolute_difference_in_changes_between_members_as_percent_of_their_mean_size": 17.6}, "ωB97M-V against r²SCAN+rVV10": {"on_each_member's_sign": {"agree": 3, "disagree": 0}, "on_each_pair's_order": {"agree": 3, "disagree": 0}, "mean_difference": 0.15, "mean_absolute_difference_as_percent_of_the_mean_size": 15.2, "mean_absolute_difference_in_changes_between_members_as_percent_of_their_mean_size": 52.9}, "RPBE against r²SCAN+rVV10": {"on_each_member's_sign": {"agree": 3, "disagree": 0}, "on_each_pair's_order": {"agree": 0, "disagree": 3}, "mean_difference": 0.227, "mean_absolute_difference_as_percent_of_the_mean_size": 22.9, "mean_absolute_difference_in_changes_between_members_as_percent_of_their_mean_size": 182.4}}}, {"quantity": "the saddle's energy from the gas, in eV", "methods_and_checks": ["Plane-wave PAW DFT on slabs in the DFT code, with no zero-point terms. A learned potential proposed the structures, r²SCAN+rVV10 converged them, and any other method is a single point on those. This sort of step hasn't been checked against measurements. Where 17 of our saddles' energies from the gas were set against experiments, mostly for small molecules on silicon and metals, r²SCAN+rVV10 was off by 0.38 eV on average (70% of their mean size), and too low in 16. On the same structures the error was 0.30 eV (55%) in rev-vdW-DF2, 0.28 eV (51%) in RPBE. RPBE has no dispersion term, so can put a state that dispersion binds, as it does a large adsorbed molecule, far too high. The methods' agreement is therefore also counted without it."], "members": [{"member": "GaP", "r²SCAN+rVV10": 0.0, "HSE06-D3(BJ)": -0.22, "rev-vdW-DF2": -0.01, "RPBE": 1.28, "ωB97M-V": 0.24}, {"member": "InP", "r²SCAN+rVV10": -0.18, "HSE06-D3(BJ)": -0.38, "rev-vdW-DF2": -0.14, "RPBE": 1.14, "ωB97M-V": 0.05}, {"member": "In₀.₅Ga₀.₅P", "r²SCAN+rVV10": -0.17, "HSE06-D3(BJ)": -0.38, "rev-vdW-DF2": -0.14, "RPBE": 1.23, "ωB97M-V": 0.05}], "agreement": {"margin": 0.03, "all methods but RPBE": {"on_each_member's_sign": {"agree": 0, "disagree": 3}, "on_each_pair's_order": {"agree": 2, "disagree": 0, "too_close_to_tell": 1}}, "all methods": {"on_each_member's_sign": {"agree": 0, "disagree": 3}, "on_each_pair's_order": {"agree": 2, "disagree": 0, "too_close_to_tell": 1}}, "HSE06-D3(BJ) against r²SCAN+rVV10": {"on_each_member's_sign": {"agree": 2, "disagree": 0, "too_close_to_tell": 1}, "on_each_pair's_order": {"agree": 2, "disagree": 0, "too_close_to_tell": 1}, "mean_difference": -0.21, "mean_absolute_difference_as_percent_of_the_mean_size": 180.0, "mean_absolute_difference_in_changes_between_members_as_percent_of_their_mean_size": 11.1}, "rev-vdW-DF2 against r²SCAN+rVV10": {"on_each_member's_sign": {"agree": 2, "disagree": 0, "too_close_to_tell": 1}, "on_each_pair's_order": {"agree": 2, "disagree": 0, "too_close_to_tell": 1}, "mean_difference": 0.02, "mean_absolute_difference_as_percent_of_the_mean_size": 22.9, "mean_absolute_difference_in_changes_between_members_as_percent_of_their_mean_size": 27.8}, "ωB97M-V against r²SCAN+rVV10": {"on_each_member's_sign": {"agree": 0, "disagree": 2, "too_close_to_tell": 1}, "on_each_pair's_order": {"agree": 2, "disagree": 0, "too_close_to_tell": 1}, "mean_difference": 0.23, "mean_absolute_difference_as_percent_of_the_mean_size": 197.1, "mean_absolute_difference_in_changes_between_members_as_percent_of_their_mean_size": 11.1}, "RPBE against r²SCAN+rVV10": {"on_each_member's_sign": {"agree": 0, "disagree": 2, "too_close_to_tell": 1}, "on_each_pair's_order": {"agree": 2, "disagree": 0, "too_close_to_tell": 1}, "mean_difference": 1.33, "mean_absolute_difference_as_percent_of_the_mean_size": 1142.9, "mean_absolute_difference_in_changes_between_members_as_percent_of_their_mean_size": 66.7}}}, {"quantity": "the adsorption energy, in eV", "methods_and_checks": ["Plane-wave PAW DFT on slabs in the DFT code, with no zero-point terms. A learned potential proposed the structures, r²SCAN+rVV10 converged them, and any other method is a single point on those. This sort of step hasn't been checked against measurements. Where 17 of our saddles' energies from the gas were set against experiments, mostly for small molecules on silicon and metals, r²SCAN+rVV10 was off by 0.38 eV on average (70% of their mean size), and too low in 16. On the same structures the error was 0.30 eV (55%) in rev-vdW-DF2, 0.28 eV (51%) in RPBE. RPBE has no dispersion term, so can put a state that dispersion binds, as it does a large adsorbed molecule, far too high. The methods' agreement is therefore also counted without it."], "members": [{"member": "GaP", "r²SCAN+rVV10": -0.73, "HSE06-D3(BJ)": -0.97, "rev-vdW-DF2": -0.65, "RPBE": 0.75, "ωB97M-V": -0.86}, {"member": "InP", "r²SCAN+rVV10": -0.91, "HSE06-D3(BJ)": -1.12, "rev-vdW-DF2": -0.79, "RPBE": 0.52, "ωB97M-V": -1.05}, {"member": "In₀.₅Ga₀.₅P", "r²SCAN+rVV10": -0.89, "HSE06-D3(BJ)": -1.11, "rev-vdW-DF2": -0.78, "RPBE": 0.62, "ωB97M-V": -1.04}], "agreement": {"margin": 0.03, "all methods but RPBE": {"on_each_member's_sign": {"agree": 3, "disagree": 0}, "on_each_pair's_order": {"agree": 2, "disagree": 0, "too_close_to_tell": 1}}, "all methods": {"on_each_member's_sign": {"agree": 0, "disagree": 3}, "on_each_pair's_order": {"agree": 2, "disagree": 0, "too_close_to_tell": 1}}, "HSE06-D3(BJ) against r²SCAN+rVV10": {"on_each_member's_sign": {"agree": 3, "disagree": 0}, "on_each_pair's_order": {"agree": 2, "disagree": 0, "too_close_to_tell": 1}, "mean_difference": -0.223, "mean_absolute_difference_as_percent_of_the_mean_size": 26.5, "mean_absolute_difference_in_changes_between_members_as_percent_of_their_mean_size": 16.7}, "rev-vdW-DF2 against r²SCAN+rVV10": {"on_each_member's_sign": {"agree": 3, "disagree": 0}, "on_each_pair's_order": {"agree": 2, "disagree": 0, "too_close_to_tell": 1}, "mean_difference": 0.103, "mean_absolute_difference_as_percent_of_the_mean_size": 12.3, "mean_absolute_difference_in_changes_between_members_as_percent_of_their_mean_size": 22.2}, "ωB97M-V against r²SCAN+rVV10": {"on_each_member's_sign": {"agree": 3, "disagree": 0}, "on_each_pair's_order": {"agree": 2, "disagree": 0, "too_close_to_tell": 1}, "mean_difference": -0.14, "mean_absolute_difference_as_percent_of_the_mean_size": 16.6, "mean_absolute_difference_in_changes_between_members_as_percent_of_their_mean_size": 11.1}, "RPBE against r²SCAN+rVV10": {"on_each_member's_sign": {"agree": 0, "disagree": 3}, "on_each_pair's_order": {"agree": 2, "disagree": 0, "too_close_to_tell": 1}, "mean_difference": 1.47, "mean_absolute_difference_as_percent_of_the_mean_size": 174.7, "mean_absolute_difference_in_changes_between_members_as_percent_of_their_mean_size": 44.4}}}, {"quantity": "the reaction energy, in eV", "methods_and_checks": ["Plane-wave PAW DFT on slabs in the DFT code, with no zero-point terms. A learned potential proposed the structures, r²SCAN+rVV10 converged them, and any other method is a single point on those. This sort of step hasn't been checked against measurements. Where 17 of our saddles' energies from the gas were set against experiments, mostly for small molecules on silicon and metals, r²SCAN+rVV10 was off by 0.38 eV on average (70% of their mean size), and too low in 16. On the same structures the error was 0.30 eV (55%) in rev-vdW-DF2, 0.28 eV (51%) in RPBE. RPBE has no dispersion term, so can put a state that dispersion binds, as it does a large adsorbed molecule, far too high. The methods' agreement is therefore also counted without it."], "members": [{"member": "GaP", "r²SCAN+rVV10": 0.17, "HSE06-D3(BJ)": -0.04, "rev-vdW-DF2": 0.1, "RPBE": 0.16, "ωB97M-V": 0.14}, {"member": "InP", "r²SCAN+rVV10": 0.15, "HSE06-D3(BJ)": -0.05, "rev-vdW-DF2": 0.09, "RPBE": 0.16, "ωB97M-V": 0.13}, {"member": "In₀.₅Ga₀.₅P", "r²SCAN+rVV10": 0.06, "HSE06-D3(BJ)": -0.2, "rev-vdW-DF2": -0.05, "RPBE": 0.12, "ωB97M-V": 0.04}], "agreement": {"margin": 0.03, "all methods but RPBE": {"on_each_member's_sign": {"agree": 0, "disagree": 3}, "on_each_pair's_order": {"agree": 2, "disagree": 0, "too_close_to_tell": 1}}, "all methods": {"on_each_member's_sign": {"agree": 0, "disagree": 3}, "on_each_pair's_order": {"agree": 2, "disagree": 0, "too_close_to_tell": 1}}, "HSE06-D3(BJ) against r²SCAN+rVV10": {"on_each_member's_sign": {"agree": 0, "disagree": 3}, "on_each_pair's_order": {"agree": 2, "disagree": 0, "too_close_to_tell": 1}, "mean_difference": -0.223, "mean_absolute_difference_as_percent_of_the_mean_size": 176.3, "mean_absolute_difference_in_changes_between_members_as_percent_of_their_mean_size": 54.5}, "rev-vdW-DF2 against r²SCAN+rVV10": {"on_each_member's_sign": {"agree": 2, "disagree": 1}, "on_each_pair's_order": {"agree": 2, "disagree": 0, "too_close_to_tell": 1}, "mean_difference": -0.08, "mean_absolute_difference_as_percent_of_the_mean_size": 63.2, "mean_absolute_difference_in_changes_between_members_as_percent_of_their_mean_size": 45.5}, "ωB97M-V against r²SCAN+rVV10": {"on_each_member's_sign": {"agree": 3, "disagree": 0}, "on_each_pair's_order": {"agree": 2, "disagree": 0, "too_close_to_tell": 1}, "mean_difference": -0.0233, "mean_absolute_difference_as_percent_of_the_mean_size": 18.4, "mean_absolute_difference_in_changes_between_members_as_percent_of_their_mean_size": 9.1}, "RPBE against r²SCAN+rVV10": {"on_each_member's_sign": {"agree": 3, "disagree": 0}, "on_each_pair's_order": {"agree": 2, "disagree": 0, "too_close_to_tell": 1}, "mean_difference": 0.02, "mean_absolute_difference_as_percent_of_the_mean_size": 21.1, "mean_absolute_difference_in_changes_between_members_as_percent_of_their_mean_size": 63.6}}}]}